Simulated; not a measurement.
{"formula": "UAm2N4", "space_group": "Pbam", "property": "electric field gradients and quadrupole couplings", "method": {"name": "r²SCAN", "program": "dft", "known_error": "In our tests on 74 crystals, none a known magnet or with a U, 83 quadrupole couplings lay typically 10% from the measured ones, but small ones can be far off, and in four salts with nearly degenerate d orbitals Fe's Mössbauer splittings were mostly 1.6 to 3 times too large."}, "notes": ["The gradients are for atoms at rest. Vzz is the tensor's principal value of largest size. A coupling is the size of eQVzz/h, for the isotope's tabulated quadrupole moment Q (Stone, IAEA, INDC(NDS)-0833, 2021). A site's number counts its element's sites in the structure's order.", "Spin–orbit coupling is left out, which can move the gradients at and beside U and Am. In our tests it moved some heavy elements' by next to nothing, and Bi's in Bi₂Se₃ by over half.", "The gradients are those of the magnetic state, whose order, uneven filling of the orbitals or slight distortion can give a site a gradient or an asymmetry that the structure's symmetry forbids. Where it makes a site's atoms differ, the largest is given. An NQR line leaves out the hyperfine field of that order, which would split it.", "The remaining notes are on the crystal's structure and ground state.", "Nearly all the compounds of Am from which the hull is built are copies of like elements' compounds, so a missing competing phase is likelier than usual.", "The ground state's moments on americium are the spins alone, without the orbital moments that spin–orbit coupling brings. In trivalent americium, the usual kind, the orbital moment cancels the spin, so americium may really have no moment.", "r²SCAN can give a metal moments that are too large, or that the real one lacks, and can choose the wrong order."], "values": {"sites": {"U": {"Vzz_1e21_V_per_m2": null}, "Am": {"Vzz_1e21_V_per_m2": null}, "N1": {"Vzz_1e21_V_per_m2": 0.56, "asymmetry": 0.75, "Vzz_axis": "at 81° to its shortest bond (to U)", "isotope": "14N", "quadrupole_coupling_size_MHz": 0.276, "highest_NQR_line_MHz": 0.259}, "N2": {"Vzz_1e21_V_per_m2": 1.07, "asymmetry": 0.47, "Vzz_axis": "at 90° to its shortest bond (to U)", "isotope": "14N", "quadrupole_coupling_size_MHz": 0.528, "highest_NQR_line_MHz": 0.458}}}, "structure": {"cell": {"a": 5.862, "b": 9.988, "c": 3.549}, "sites": [["U", "2a", 0, 0, 0], ["Am", "4h", 0.0575, 0.3242, 0.5], ["N", "4g", 0.1484, 0.8091, 0], ["N", "4h", 0.2288, 0.0397, 0.5]], "relaxed_in": "r²SCAN", "starting_structure": "a guess, made by putting other elements into another crystal's structure, with its cell estimated from like compounds, by learned potentials and a fit to DFT's volumes"}, "ground_state": {"method": "r²SCAN", "program": "dft", "energy_above_hull_meV_per_atom": 0, "magnetic_order": "ferromagnetic"}, "notes_on_the_results": {"notes": ["In 10²¹ V/m², Vzz comes out as +55.1 (asymmetry 0.80) at U and −20.7 (asymmetry 0.32) at Am. That isn't given as a value, since the f shell may be partly filled, and this calculation can't be relied on for which of its orbitals are filled.", "By Löwdin's projections, N1's p orbital along the axis of Vzz holds 1.31 electrons, and the two across it 1.30 each on average; N2's p orbital along the axis of Vzz holds 1.31 electrons, and the two across it 1.31 each on average. These counts move charge from anions to cations, so they compare only between sites with like neighbours, and to about 0.03 electron. In our tests an imbalance of under 0.2 electron followed the gradient poorly.", "The remaining notes are on the crystal's structure and ground state.", "A partly filled 5f shell has several states in r²SCAN, and a calculation can end in one that is up to 0.1 eV per atom above the lowest, with another gap and another ranking of the magnetic orders. In our tests, r²SCAN's volumes for metals with moments on americium ran from 4 to 15% too large. In our tests against measurement, r²SCAN bound trivalent americium too weakly, by about 0.8 eV for each Am atom, and tetravalent by 0.4. So it can make americium divalent where it really isn't. In our tests against measurement, r²SCAN bound U₂N₃ too strongly, by 0.12 to 0.15 eV per atom, though it had UN's formation energy right.", "DFT can miss strong correlation in the 5f bands of uranium and americium, so the real states at the Fermi level may be quite different."]}, "run_times": {"this_property": ["r²SCAN single point with electric field gradients, 2 runs (14 atoms, spin-polarised): 1.9 min (440 k-points) and 2.2 min (864 k-points) on 16 vCPUs (Intel Xeon).", "r²SCAN single point (14 atoms, 448 k-points, spin-polarised): 1.7 min on 16 vCPUs (Intel Xeon).", "Together these used 93 vCPU-minutes."]}}